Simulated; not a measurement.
{"formula": "W2Mo5", "space_group": "R-3m", "property": "orbital make-up of the electronic states", "method": {"name": "r²SCAN, with Löwdin's projections of the states", "program": "our DFT code", "known_error": "In our tests on 61 crystals, our DFT code and VASP agreed within 0.05 eV on a centre and 1 point on a share nine times in ten, but another choice of orbitals often changes a share by 10 to 60% of itself, and typically moves a centre by 0.1 eV, or by 0.3 for an early metal's d and 0.7 for a metal's p."}, "notes": ["Our DFT code projects the states on free atoms' orbitals, made orthogonal by Löwdin's method, and our own script averages over energy, so counts and shares are approximate.", "A shell's centre is the mean energy of the middle 80% of its filled states, over all its element's atoms, and its marks are the means around their 10% and 90% points. Its count includes its share of the bonds, so a formally empty shell has one too.", "Energies are from the Fermi level, and states are counted down to −17 eV. A shell may have gaps between its marks, so its centre is a mean and needn't be a level. Weight in a distant band can pull a mark far out, and the centre too.", "Densities of states are of both spins, and are converged to about 5%, except beside narrow peaks and in dips. Those at the Fermi level are averaged over about 0.1 eV, so beside a steep edge they take in its tail.", "The rest of the states lies in shells that aren't named, such as most elements' outer s, or in no orbital, as between the atoms. Most metals' empty p shells aren't projected on, so their neighbours' counts and shares take in part of that weight.", "These states are calculated without spin–orbit coupling, which would split W 5d."], "structure": {"cell": {"a": 4.465, "c": 19.123}, "sites": [["W", "6c", 0, 0, 0.4286], ["Mo", "3a", 0, 0, 0], ["Mo", "6c", 0, 0, 0.1429], ["Mo", "6c", 0, 0, 0.2858]], "relaxed_in": "r²SCAN", "starting_structure": "a calculated one from the Alexandria database"}, "values": {"filled_shells": {"W 5d": {"electrons_per_atom": 4.8, "centre_eV": -3.08, "lower_mark_eV": -4.9, "upper_mark_eV": -1.2}, "Mo 4d": {"electrons_per_atom": 5.2, "centre_eV": -3.05, "lower_mark_eV": -5.0, "upper_mark_eV": -1.2}}, "states_at_the_fermi_level_per_eV_per_atom": 0.5, "mean_states_per_eV_per_atom_in_ranges_from_the_fermi_level": {"−1.5 to 0 eV": 0.52, "−0.3 to 0 eV": 0.47, "0 to 0.3 eV": 0.57, "0 to 1.5 eV": 0.88}, "shares_at_the_fermi_level_percent": {"Mo 4d": 65, "W 5d": 23, "the rest": 13}, "states_at_the_fermi_level_per_eV_per_atom_of_its_element": {"W 5d": 0.4, "Mo 4d": 0.45}}, "ground_state": {"method": "r²SCAN", "program": "our DFT code", "energy_above_hull_meV_per_atom": 3, "magnetic_order": "none"}, "notes_on_the_results": {"notes": ["Within 1.5 eV of the Fermi level the density of states, per eV and atom and averaged over about 0.1 eV, is highest (1.23) at +1.40 eV. Within 1.5 eV of the Fermi level it is lowest (0.41) at −0.40 eV."]}, "run_times": {"this_property": ["Our DFT code, r²SCAN single point with density of states (7 atoms, 9×9×9 k-mesh, 17×17×17 k-mesh for the density of states): 16 s on 16 vCPUs (AMD EPYC)."]}}